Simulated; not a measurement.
{"formula": "Tl3FeO6", "space_group": "Cmc2_1", "property": "electric field gradients and quadrupole couplings", "method": {"name": "r²SCAN", "program": "dft", "known_error": "In our tests on 74 crystals, none a known magnet or with a U, 83 quadrupole couplings lay typically 10% from the measured ones, but small ones can be far off, and in four salts with nearly degenerate d orbitals Fe's Mössbauer splittings were mostly 1.6 to 3 times too large."}, "notes": ["The gradients are for atoms at rest. Vzz is the tensor's principal value of largest size. A coupling is the size of eQVzz/h, for the isotope's tabulated quadrupole moment Q (Stone, IAEA, INDC(NDS)-0833, 2021). A site's number counts its element's sites in the structure's order.", "Spin–orbit coupling is left out, which can move the gradients at and beside Tl. In our tests it moved some heavy elements' by next to nothing, and Bi's in Bi₂Se₃ by over half.", "We haven't compared a gradient at Tl1 and Tl2 with measurement, so the known error doesn't cover it.", "The remaining notes are on the crystal's structure and ground state.", "Without a U, r²SCAN can turn an insulating oxide or halide with moments into a metal.", "r²SCAN can give a metal moments that are too large, or that the real one lacks, and can choose the wrong order."], "caution": "Some of these results are doubtful; see the notes after them.", "values": {"sites": {"Tl1": {"Vzz_1e21_V_per_m2": -19.1, "asymmetry": 0.89}, "Tl2": {"Vzz_1e21_V_per_m2": 9.41, "asymmetry": 0.4}, "Fe": {"Vzz_1e21_V_per_m2": -5.98, "asymmetry": 0.26}, "O1": {"Vzz_1e21_V_per_m2": 4.77, "asymmetry": 0.27, "isotope": "17O", "quadrupole_coupling_size_MHz": 2.95, "highest_NQR_line_MHz": 0.874}, "O2": {"Vzz_1e21_V_per_m2": -8.64, "asymmetry": 0.18, "Vzz_axis": "along c", "isotope": "17O", "quadrupole_coupling_size_MHz": 5.35, "highest_NQR_line_MHz": 1.59}, "O3": {"Vzz_1e21_V_per_m2": 5.82, "asymmetry": 0.93, "Vzz_axis": "at 87° to its shortest bond (to Fe)", "isotope": "17O", "quadrupole_coupling_size_MHz": 3.6, "highest_NQR_line_MHz": 0.964}, "O4": {"Vzz_1e21_V_per_m2": -2.18, "asymmetry": 0.51, "Vzz_axis": "at 62° to its shortest bond (to Tl)", "isotope": "17O", "quadrupole_coupling_size_MHz": 1.35, "highest_NQR_line_MHz": 0.387}}}, "structure": {"cell": {"a": 8.922, "b": 10.848, "c": 5.641}, "sites": [["Tl", "4a", 0, 0.1008, 0], ["Tl", "8b", 0.2, 0.3864, 0.0406], ["Fe", "4a", 0, 0.3201, 0.5376], ["O", "4a", 0, 0.2719, 0.2112], ["O", "4a", 0, 0.488, 0.4969], ["O", "8b", 0.1558, 0.2582, 0.7214], ["O", "8b", 0.1608, 0.0081, 0.2767]], "relaxed_in": "r²SCAN", "starting_structure": "a calculated one from the Open Quantum Materials Database"}, "ground_state": {"method": "r²SCAN", "program": "dft", "energy_above_hull_meV_per_atom": 75, "magnetic_order": "antiferromagnetic"}, "notes_on_the_results": {"notes": ["By Löwdin's projections, O1's p orbital along the axis of Vzz holds 1.58 electrons, and the two across it 1.69 each on average; O2's p orbital along the axis of Vzz holds 1.79 electrons, and the two across it 1.60 each on average; O3's p orbital along the axis of Vzz holds 1.56 electrons, and the two across it 1.71 each on average. These counts move charge from anions to cations, so they compare only between sites with like neighbours, and to about 0.03 electron. In our tests an imbalance of under 0.2 electron followed the gradient poorly.", "At Tl1, Tl2 and Fe, a coarser mesh of k-points may change the gradient by up to a quarter, or by 0.04 × 10²¹ V/m² where it is small.", "The gradients are those of the magnetic state, whose order, uneven filling of the orbitals or slight distortion can give a site a gradient or an asymmetry that the structure's symmetry forbids. Where it makes a site's atoms differ, the largest is given. Vzz runs from +4.61 to +4.77 at O1. An NQR line leaves out the hyperfine field of that order, which would split it.", "Where the asymmetry is near 1, Vzz's sign and axis say little."]}, "run_times": {"this_property": ["r²SCAN single point with electric field gradients, 2 runs (40 atoms, spin-polarised): 92 s (96 k-points) and 3.3 min (192 k-points) on 16 vCPUs (Intel Xeon).", "r²SCAN single point (40 atoms, 180 k-points, spin-polarised): 6.0 min on 16 vCPUs (Intel Xeon).", "Together these used 2.9 vCPU-hours."]}}